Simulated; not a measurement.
{"formula": "Sr6Al2Sn", "space_group": "Immm", "property": "Mössbauer parameters", "of": {"nucleus": "119Sn"}, "method": {"name": "r²SCAN", "program": "dft", "known_error": "These runs use the DFT code's usual PAW data, as the ground state did."}, "notes": ["The parameters are for atoms at rest. Velocities are for the γ ray of 23.87 keV. The splitting has the sign of eQVzz, for the excited level's tabulated quadrupole moment Q of −132 mb (Stone, IAEA, INDC(NDS)-0833, 2021). A site's number counts its element's sites in the structure's order.", "The hyperfine field rests on the calculated magnetic order, leaves out its orbital and dipolar parts, and isn't given as a value. At Sb in Pd₂MnSb it was 15% too large (Phys. Rev. C 13, OSTI 7362589).", "The isomer shift is against CaSnO₃ or SnO₂, from the density at the nucleus by a straight line that is fitted to the measured shifts of 27 sites. How well it ranks similar crystals hasn't been tested.", "Spin–orbit coupling is left out, which can move the gradients at and beside Sn. In our tests it moved some heavy elements' by next to nothing, and Bi's in Bi₂Se₃ by over half.", "The gradients are those of the magnetic state, whose order, uneven filling of the orbitals or slight distortion can give a site a gradient or an asymmetry that the structure's symmetry forbids."], "caution": "The crystal's structure or ground state is in some doubt; see the notes after the results.", "values": {"sites": {"Sn1": {"isomer_shift_mm_per_s": 1.93, "quadrupole_splitting_mm_per_s": 0.49, "Vzz_1e21_V_per_m2": -5.76, "asymmetry": 0.41, "Vzz_axis": "along c", "contact_hyperfine_field_T": null}, "Sn2": {"isomer_shift_mm_per_s": 2.07, "quadrupole_splitting_mm_per_s": -1.16, "Vzz_1e21_V_per_m2": 13.0, "asymmetry": 0.67, "Vzz_axis": "along b (towards a neighbouring Al)", "contact_hyperfine_field_T": null}}, "mean_isomer_shift_mm_per_s": 2.0}, "structure": {"cell": {"a": 10.757, "b": 11.11, "c": 11.842}, "sites": [["Sr", "8l", 0, 0.3089, 0.2484], ["Sr", "8m", 0.1893, 0, 0.1627], ["Sr", "8n", 0.2722, 0.3227, 0], ["Al", "4g", 0, 0.1688, 0], ["Al", "4i", 0, 0, 0.3902], ["Sn", "2b", 0, 0.5, 0.5], ["Sn", "2d", 0.5, 0, 0.5]], "relaxed_in": "r²SCAN", "starting_structure": "a calculated one from the Alexandria database"}, "ground_state": {"method": "r²SCAN", "program": "dft", "energy_above_hull_meV_per_atom": 82, "magnetic_order": "ferromagnetic", "kind_of_order_is_decided_in_this_method": false}, "notes_on_the_results": {"notes": ["At Sn1 the calculation gives a contact hyperfine field of size 3.3 T.", "At Sn2, a coarser mesh of k-points changes the quadrupole splitting by 0.14 mm/s.", "At Sn2 the calculation gives a contact hyperfine field of size 0.8 T.", "The remaining notes are on the crystal's structure and ground state.", "DFT often gives a metal weak moments that the real one lacks, so this one's may not be real."]}, "run_times": {"this_property": ["r²SCAN single point with electric field gradients (18 atoms, 288 k-points, spin-polarised): 3.3 min on 16 vCPUs (Intel Xeon).", "r²SCAN single point with electric field gradients on a coarser k-mesh as a check (18 atoms, 5×5×5 k-mesh, spin-polarised): 5.8 min on 4 vCPUs (Intel Xeon).", "Together these used 76 vCPU-minutes."]}}